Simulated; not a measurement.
{"formula": "Pd3In", "space_group": "I4/mmm", "property": "Bader charges", "method": {"name": "r²SCAN, with Bader's analysis of the density", "program": "our DFT code", "known_error": "In our tests on over 100 crystals, our DFT code's and VASP's mean charges of an element differed by 0.01 e in the median, and by about 0.3 e at most, in perchlorates, where our DFT code's match a calculation with all the electrons."}, "notes": ["A Bader charge is not an oxidation state: in a salt it's usually smaller, and in an alloy it also counts how the atoms share the space.", "Our own script averages the atoms' charges, and gives any maximum of the density on a bond between two like atoms of a non-metal or metalloid to those atoms.", "Electrons between the atoms, as in an electride, count as an atom's unless the density has a maximum there."], "values": {"mean_charges_e": {"Pd": -0.28, "In": 0.84}, "mean_basin_volumes_Å3": {"Pd": 16.4, "In": 14.6}}, "structure": {"cell": {"a": 4.08, "c": 15.349}, "sites": [["Pd", "4c", 0, 0.5, 0], ["Pd", "4d", 0, 0.5, 0.25], ["Pd", "4e", 0, 0, 0.1261], ["In", "4e", 0, 0, 0.375]], "relaxed_in": "r²SCAN", "starting_structure": "a calculated one from the Materials Project"}, "ground_state": {"method": "r²SCAN", "program": "our DFT code", "energy_above_hull_meV_per_atom": 0, "magnetic_order": "none"}, "run_times": {"this_property": ["Our DFT code, r²SCAN single point with Bader charges (8 atoms, 800 k-points): 16 s on 4 vCPUs (AMD EPYC)."]}}